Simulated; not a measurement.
{"formula": "Nb3V8Ru", "space_group": "R3m", "property": "plasma frequency and Fermi velocity", "method": {"name": "r²SCAN", "program": "The DFT code and BoltzTraP2 26.3.1", "known_error": "In our tests on 28 metals, its plasma frequencies missed the measured ones by 13% in the median and were mostly too high, most of all in the magnets Fe and FeSn, at 1.7 and 2.6 times the measured."}, "notes": ["BoltzTraP2 interpolated the bands from 132 irreducible k-points. The sums over the Fermi surface are at 300 K, without spin–orbit coupling. The plasma frequency is Drude's, unscreened. All electrons are taken to have one mean free path λ, which isn't calculated. Correlations that make electrons heavier are left out."], "structure": {"cell": {"a": 5.005, "c": 24.343}, "sites": [["Nb", "3a", 0, 0, 0], ["Nb", "3a", 0, 0, 0.1252], ["Nb", "3a", 0, 0, 0.5004], ["V", "3a", 0, 0, 0.312], ["V", "3a", 0, 0, 0.8136], ["V", "9b", 0.1671, 0.8329, 0.3944], ["V", "9b", 0.1664, 0.8336, 0.8975], ["Ru", "3a", 0, 0, 0.625]], "relaxed_in": "r²SCAN", "starting_structure": "a calculated one from the Alexandria database"}, "values": {"plasma_frequency_eV": 3.46, "rms_fermi_velocity_1e5_m_per_s": 3.48, "resistivity_times_mean_free_path_1e-16_ohm_m2": 15.5}, "ground_state": {"method": "r²SCAN", "program": "dft", "energy_above_hull_meV_per_atom": 91, "magnetic_order": "none"}, "notes_on_the_results": {"notes": ["On their own k-mesh, these sums have 0.55 states per eV and atom at the Fermi level.", "The resistivity times λ is 14.7 × 10⁻¹⁶ Ω m² in the ab plane and 17.5 along c, with a harmonic mean of 15.5."]}, "run_times": {"this_property": ["r²SCAN single point with band energies (12 atoms, 256 k-points, bands at 58 k-points): 66 s on 4 vCPUs (Intel Xeon).", "r²SCAN single point with band energies, 2 runs (12 atoms, 256 k-points): 14 s (bands at 132 k-points) and 62 s (bands at 320 k-points) on 16 vCPUs (Intel Xeon).", "BoltzTraP2, band interpolation and Boltzmann transport, 2 runs (12 atoms, 7 bands): 4 s (132 irreducible k-points) and 5 s (58 irreducible k-points) on 4 vCPUs (Intel Xeon).", "Together these used 25 vCPU-minutes."]}}